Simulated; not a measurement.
{"formula": "CoAsS", "space_group": "P2_13", "property": "lattice thermal conductivity", "of": {"temperature_K": 300}, "method": {"name": "the phonons' Boltzmann equation with three-phonon, four-phonon and isotope scattering, and wave-like tunnelling between branches, on forces from r²SCAN", "program": "The DFT code, phono3py 4.13 and FourPhonon 1.3, with our own scripts for the force constants", "known_error": "In our test of r²SCAN near 300 K on 44 crystals that are bonded in three dimensions, it lay typically 13% above single crystals' measured values and 50% above polycrystals', and one in ten was off by a factor of 2."}, "notes": ["The conductivity is a mean over directions, for the perfect lattice as it is at 0 K, whether or not that survives to this temperature.", "The force constants were fitted to the forces in 90 randomly displaced supercells, with Born charges found by perturbation theory with r²SCAN.", "The strongest bonds set the cubic forces' share, which says little of a loosely held atom.", "The carriers' medians are weighted by the heat that each mode carries, and that of the free path needn't be the product of the other two. These medians follow whichever modes still carry the heat, so more scattering can raise them.", "Branches are counted from the lowest at each wavevector.", "The phonons' mesh has 729 wavevectors, and a listed mode's share of the heat is that of all its equivalent wavevectors together. The modes nearest Γ also stand for the longer waves that the mesh misses, so their shares, and those of the lowest frequencies, depend on the mesh.", "The grains' walls are taken to scatter every phonon.", "The crystal is taken as perfectly ordered, and any mixing of its elements on one kind of site, as in a solid solution, would usually lower the conductivity, and greatly if their masses differ widely.", "Wavevectors q are in the reciprocal axes of the conventional cell.", "The remaining notes are on the crystal's structure and ground state.", "A real form can lie above another if it is made at high pressure or temperature. DFT can also misrank two forms, as r²SCAN puts rutile above anatase, and hcp Co above bcc.", "The gap in r²SCAN is typically 20 to 30% too narrow, by our tests."], "caution": "The crystal's structure or ground state is in some doubt; see the notes after the results.", "values": {"conductivity_W_per_m_K": 29, "isotopically_pure_conductivity_W_per_m_K": 29, "conductivity_in_100_nm_grains_W_per_m_K": 15, "frequency_below_which_heat_is_carried_in_100_nm_grains_cm-1": {"50%": 124, "90%": 211}, "percent_of_heat_by_the_lowest_three_branches_in_100_nm_grains": 67, "lattice_thermal_diffusivity_mm2_per_s": 12, "isochoric_heat_capacity_MJ_per_m3_K": 2.5, "heat_carriers": {"median_free_path_nm": 94, "median_speed_km_per_s": 3.7, "median_lifetime_ps": 24, "percent_of_heat_capacity_that_carries_half_the_heat": 2.1}, "frequency_below_which_heat_is_carried_cm-1": {"50%": 106, "90%": 181}, "percent_of_heat_by_frequency_cm-1": {"0 to 50": 14, "50 to 75": 17, "75 to 100": 14, "100 to 125": 21, "125 to 150": 15, "150 to 175": 6, "175 to 200": 5, "200 to 225": 2, "225 to 250": 1, "over 250": 4}, "percent_of_heat_by_branch": {"1": 32, "2": 25, "3": 23, "4": 4, "5": 3, "6": 2, "7 to 36": 11}, "modes_that_carry_the_most_heat": [{"branch": 3, "at": "q = (1/9, 1/9, 0)", "equivalent_wavevectors": 12, "frequency_cm-1": 63, "speed_km_per_s": 6.5, "lifetime_ps": 43, "percent_of_heat": 3.9}, {"branch": 1, "at": "q = (1/9, 1/9, 0)", "equivalent_wavevectors": 12, "frequency_cm-1": 37, "speed_km_per_s": 4.0, "lifetime_ps": 110, "percent_of_heat": 3.9}, {"branch": 2, "at": "q = (1/9, 0, 0)", "equivalent_wavevectors": 6, "frequency_cm-1": 27, "speed_km_per_s": 4.0, "lifetime_ps": 160, "percent_of_heat": 3.2}, {"branch": 1, "at": "q = (1/9, 0, 0)", "equivalent_wavevectors": 6, "frequency_cm-1": 26, "speed_km_per_s": 3.9, "lifetime_ps": 150, "percent_of_heat": 2.9}, {"branch": 3, "at": "q = (1/9, 0, 0)", "equivalent_wavevectors": 6, "frequency_cm-1": 49, "speed_km_per_s": 7.1, "lifetime_ps": 43, "percent_of_heat": 2.7}, {"branch": 3, "at": "q = (2/9, 1/9, 1/9)", "equivalent_wavevectors": 24, "frequency_cm-1": 106, "speed_km_per_s": 5.9, "lifetime_ps": 24, "percent_of_heat": 2.7}, {"branch": 3, "at": "q = (1/9, 1/9, 1/9)", "equivalent_wavevectors": 8, "frequency_cm-1": 75, "speed_km_per_s": 6.2, "lifetime_ps": 41, "percent_of_heat": 2.0}, {"branch": 3, "at": "q = (2/9, 2/9, 1/9)", "equivalent_wavevectors": 24, "frequency_cm-1": 125, "speed_km_per_s": 5.3, "lifetime_ps": 23, "percent_of_heat": 1.9}], "heat_capacity_weighted_anharmonic_linewidth_percent_of_frequency": 0.23, "cubic_forces_at_classical_thermal_displacements_percent_of_harmonic": 11, "four_phonon_percent_of_heat_carrying_phonons_scattering": 3, "tunnelling_percent_of_conductivity": 0}, "structure": {"cell": {"a": 5.561}, "sites": [["Co", "4a", 0.0065, 0.0065, 0.0065], ["As", "4a", 0.3798, 0.3798, 0.3798], ["S", "4a", 0.6176, 0.6176, 0.6176]], "relaxed_in": "r²SCAN", "starting_structure": "a calculated one from the Materials Project"}, "ground_state": {"method": "r²SCAN", "program": "dft", "energy_above_hull_meV_per_atom": 12, "magnetic_order": "none"}, "notes_on_the_results": {"notes": ["The conductivity would be 4% higher without four-phonon scattering, and 1% lower in the relaxation-time approximation.", "Our own correction for the longest sound waves, which phono3py's mesh samples poorly, gives 9% of the conductivity.", "By the fitted force constants, the lowest optical mode at Γ is 165 cm⁻¹, with 57% of its kinetic energy on As, 29% on Co and 14% on S; and the lowest mode of the waves that double the cell, at X, is 110 cm⁻¹, moving the atoms mostly across the wavevector, with 53% of its kinetic energy on As, 32% on Co and 15% on S. A mode can be low because its atoms are heavy, so these shares needn't show which atom is held most loosely.", "A separate calculation of its harmonic spectrum, by frozen waves, found no imaginary mode at its own wavevectors.", "The remaining notes are on the crystal's structure and ground state.", "The crystal lies 12 meV per atom above another structure of this formula, one from the Materials Project in space group Pmn2_1."]}, "run_times": {"this_property": ["Drawing of randomly displaced supercells: 1 s on 4 vCPUs (AMD EPYC).", "r²SCAN single point, 92 runs: from 9 s (36 atoms, 18 k-points) to 37 s (60 atoms, 18 k-points) on 16 vCPUs (AMD EPYC), summing to 31 min.", "r²SCAN single point, 2 runs (36 atoms, 9 k-points): 21 s each on 4 vCPUs (AMD EPYC).", "r²SCAN DFPT permittivity and Born charges with their ground state (12 atoms, 128 k-points, further k-points of its own for the field's response): 23 s on 16 vCPUs (AMD EPYC).", "phono3py and FourPhonon, phonon Boltzmann transport with three-phonon scattering and randomly sampled four-phonon processes, after a fit of force constants to given forces (12 atoms, 729 three-phonon q-points): 3.0 min on 16 vCPUs (AMD EPYC).", "Together these used 9.2 vCPU-hours."]}}